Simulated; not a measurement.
{"formula": "CaMgSe2", "space_group": "R-3m", "property": "point defect", "of": {"defect": "Cr on Mg's site"}, "method": {"name": "r²SCAN supercell at one k-point, searched from several starting structures in PBEsol, corrected for its size, and set against HSE06's band edges", "program": "VASP 6.6.1, with our DFT code for the band edges and the permittivity, and pydefect 0.10.1 for the correction", "known_error": "Twenty-nine levels of Ti to Cu, nearly all in tetrahedral semiconductors, were 0.2 eV from measured ones on average, but both in gaps of over 3.5 eV were 0.8 too high; formation energies were 0.5 eV off for Schottky and Frenkel pairs, nearly all in halides, and a like calculation of neutral oxygen vacancies was 0.8 eV off."}, "notes": ["Charges from +4 to −4 were calculated, in a supercell of 48 atoms whose images lie 10.7 Å apart. There, at one mean-value k-point, away from Γ, VASP relaxed 49 defect structures with PBEsol, and then, with r²SCAN, the best at each charge that the defect held. A relaxation stops, often at its first step in the second functional, once it is predicted to gain under 4 meV more in the first or 8 meV in the second, and that gain is counted. One that runs out of steps may have up to 50 meV left. The size correction (after Kumagai and Oba) uses a static permittivity of 13.6 to 13.7 by axis.", "Where Cr has a partly filled d or f shell, its levels are less sure, since r²SCAN misplaces such a shell.", "Only the nearest neighbours are listed, so longer bonds may be left out.", "The remaining notes are on the crystal's structure and ground state.", "The gap in r²SCAN is typically 20 to 30% too narrow, by our tests."], "caution": "Some of these results are doubtful; see the notes after them.", "values": {"stable_charges": null, "transition_levels": null, "formation_energy_with_fermi_level_at_valence_band_top_eV": null, "formation_energy_with_fermi_level_in_mid_gap_eV": null}, "structure": {"cell": {"a": 4.034, "c": 19.771}, "sites": [["Ca", "3a", 0, 0, 0], ["Mg", "3b", 0, 0, 0.5], ["Se", "6c", 0, 0, 0.2433]], "relaxed_in": "r²SCAN", "starting_structure": "a calculated one from the Alexandria database"}, "ground_state": {"method": "r²SCAN", "program": "our DFT code", "energy_above_hull_meV_per_atom": 27, "magnetic_order": "none"}, "notes_on_the_results": {"notes": ["The band edges are HSE06's, by our DFT code, 3.4 eV apart. Aligned by the mean electrostatic potential, HSE06's valence-band top lies 0.31 eV below r²SCAN's, and its conduction-band bottom 0.15 eV above r²SCAN's, whose gap is 2.90 eV with the supercell's settings. Unless it is said below, a deep level stays put while those edges move, so its depth changes by that edge's shift.", "The defect's levels aren't settled, since at a charge of +2 a run didn't finish or didn't settle.", "The study goes on without counting those runs of the defect, so none of the numbers below is settled. That leaves no calculated state at a charge of +2, though one there may be stable. It may lie far lower, so any formation energy below may be far too high, and any charge beyond those that were calculated is a guess. As the Fermi level rises through the gap, the defect's charge goes from +1 to 0, then −1. (+1/0) lies 1.46 eV above the valence-band top and 1.91 eV below the conduction-band bottom. (0/−1) lies 2.51 eV above the valence-band top and 0.86 eV below the conduction-band bottom.", "At a charge of +1, with three unpaired electrons and 92% of the atoms' spin on one Cr, it has 6 Se at 2.66 Å, where Mg had 6 Se at 2.78 Å. At a charge of 0, with four unpaired electrons and 97% of the atoms' spin on one Cr, it has 6 Se at 2.68 to 2.82 Å, where Mg had 6 Se at 2.78 Å. At a charge of −1, with five unpaired electrons and 97% of the atoms' spin on one Cr, it has 6 Se at 2.85 Å, where Mg had 6 Se at 2.78 Å.", "Formation energy, not settled: 0.42 eV with the Fermi level in mid-gap (−1.03 eV at the valence-band top and −0.43 eV at the conduction-band bottom), under the conditions of growth that favour the defect most, with chemical potentials, counted from the elements at 0 K, of 0.00 eV for Cr and −1.50 eV for Mg, in equilibrium with elemental Cr, solid MgSe from the Materials Project and solid Cr₃Se₄ from the Materials Project. Where the energy is below zero, the defect would form until it had moved the Fermi level. These energies put the crystal 27 meV per atom above its competing phases of other formulas, which is within the functional's error, so it is taken as level with them, which narrows the chemical potentials' range or fixes them.", "At a charge of +1 the defect can capture an electron from the conduction-band bottom, which frees 1.91 eV. Its luminescence isn't settled, since its levels aren't, so these numbers are only for information. The atoms then move, by 2.9 amu^½ Å in mass-weighted distance, and give 0.51 eV to phonons, so the emission peaks at 1.40 eV. Of that relaxation, 0.19 eV is the correction for the cell's size, mostly for the ions' polarisation beyond it. The motion and its forces are only those within the cell. By the forces that set off that motion, the phonons' mean energy is 23 meV, and so the Huang–Rhys factor is 22. That makes the band 0.26 eV wide at half its height in the cold, and 0.39 eV at 300 K. The two states' parabolas cross 0.97 eV up, which is the classical barrier to capture without light. Any error in HSE06's gap passes into these energies."]}, "run_times": {"this_property": ["Our DFT code, r²SCAN single point (4 atoms, 108 k-points): 3 s on 4 vCPUs (Intel Xeon).", "Our DFT code, HSE06 single point (4 atoms, 108 k-points): 6 s on 16 vCPUs (Intel Xeon).", "Our DFT code, r²SCAN single point with band energies (4 atoms, 196 k-points, bands at 4 k-points): 4 s on 4 vCPUs (Intel Xeon).", "Our DFT code, r²SCAN DFPT Γ-point phonons, permittivity and Born charges with their ground state (4 atoms, 108 k-points, further k-points of its own for the field's response): 26 s on 4 vCPUs (AMD EPYC).", "pydefect, finite-size charge corrections, 53 runs: 2 to 3 s each on 4 vCPUs, summing to 2.1 min.", "Its runs, timed or not, include those on the perfect crystal, and any on an element, but not those behind its hull of competing phases."]}}